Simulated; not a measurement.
{"formula": "WCo2Ni", "space_group": "I4/mmm", "property": "electric field gradients and quadrupole couplings", "method": {"name": "r²SCAN", "program": "our DFT code", "known_error": "In our tests on 74 crystals, none a known magnet or with a U, 83 quadrupole couplings lay typically 10% from the measured ones, but small ones can be far off, and in four salts with nearly degenerate d orbitals Fe's Mössbauer splittings were mostly 1.6 to 3 times too large."}, "notes": ["The gradients are for atoms at rest. Vzz is the tensor's principal value of largest size. A coupling is the size of eQVzz/h, for the isotope's tabulated quadrupole moment Q (Stone, IAEA, INDC(NDS)-0833, 2021).", "Spin–orbit coupling is left out, which can move the gradients at and beside W. In our tests it moved some heavy elements' by next to nothing, and Bi's in Bi₂Se₃ by over half.", "The gradient at Ni is less sure than the known error says. In our repeats of gradients over 0.3 × 10²¹ V/m² that passed our other checks, our DFT code's and VASP's sizes differed by over a quarter at 17 of 48 sites of Ni and 12 of 44 of Ir, against 4% of all others.", "We haven't compared a gradient at W with measurement, so the known error doesn't cover it.", "The gradients are those of the magnetic state, whose order, uneven filling of the orbitals or slight distortion can give a site a gradient or an asymmetry that the structure's symmetry forbids. Where it makes a site's atoms differ, the largest is given. An NQR line leaves out the hyperfine field of that order, which would split it.", "The remaining notes are on the crystal's structure and ground state.", "r²SCAN puts the magnetic metals Cr, Fe and Co too low in energy beside many of their compounds, so one that has been made can seem unstable, most of all where that element is among its competing phases.", "r²SCAN can give a metal moments that are too large, or that the real one lacks, and can choose the wrong order."], "caution": "Some of these results are doubtful; see the notes after them.", "structure": {"cell": {"a": 3.66, "c": 6.975}, "sites": [["W", "2a", 0, 0, 0], ["Co", "4d", 0, 0.5, 0.25], ["Ni", "2b", 0, 0, 0.5]], "relaxed_in": "r²SCAN", "starting_structure": "a calculated one from the Alexandria database"}, "values": {"sites": {"W": {"Vzz_1e21_V_per_m2": 2.9, "asymmetry": 0.0}, "Co": {"Vzz_1e21_V_per_m2": 0.6, "asymmetry": 0.0, "Vzz_axis": "along c", "isotope": "59Co", "quadrupole_coupling_size_MHz": 6.08, "highest_NQR_line_MHz": 1.3}, "Ni": {"Vzz_1e21_V_per_m2": -1.26, "asymmetry": 0.0, "isotope": "61Ni", "quadrupole_coupling_size_MHz": 4.92, "highest_NQR_line_MHz": 2.46}}}, "ground_state": {"method": "r²SCAN", "program": "our DFT code", "energy_above_hull_meV_per_atom": 126, "magnetic_order": "antiferromagnetic"}, "notes_on_the_results": {"notes": ["By Löwdin's projections, Co's d orbitals hold 7.80 electrons, and dxy + dx²−y² − (dxz + dyz)/2 − dz² is +0.03, with z along the axis of Vzz. These counts move charge from anions to cations, so they compare only between sites with like neighbours, and to about 0.03 electron. A positive imbalance makes Vzz more positive, but uneven p orbitals, which aren't counted, often outweigh it.", "At W and Ni, a coarser mesh of k-points may change the gradient by up to a quarter, or by 0.04 × 10²¹ V/m² where it is small."]}, "run_times": {"this_property": ["Our DFT code, r²SCAN single point with electric field gradients, 2 runs (4 atoms, spin-polarised): 90 s (8,192 k-points) and 3.9 min (21,296 k-points) on 16 vCPUs (AMD EPYC).", "Our DFT code, r²SCAN single point (4 atoms, 4,500 k-points, spin-polarised): 3.8 min on 4 vCPUs (AMD EPYC).", "Together these used 1.7 vCPU-hours."]}}